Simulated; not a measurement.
{"formula": "BiCdS2Br", "space_group": "C2/m", "property": "phonon spectrum", "method": {"name": "harmonic phonons by finite displacements in r²SCAN", "program": "The DFT code for the forces and phonopy 4.13 for the interpolation, with our own scripts for the force constants and sums", "known_error": "In our tests of r²SCAN on insulators without moments, the highest optical frequency at Γ, without any longitudinal shift, was typically 1.3% from the measured one (91 crystals) and the entropy at 298 K 1.2% (62), with nine in ten within about 6 and 4%, but one soft polar mode was 30% too low."}, "notes": ["The force constants are from frozen waves at 6 distinct wavevectors, on a superlattice that is at least 8 Å across.", "The LO–TO splitting is from Born charges and ε∞ found by perturbation theory with r²SCAN.", "The optical frequencies at Γ are without the shift of the longitudinal modes.", "The sums over the modes are given whether or not the crystal survives to each temperature, and leave out anharmonicity and thermal expansion.", "An instability between the calculated wavevectors could be missed, as could a weak one to a uniform strain.", "The Debye temperature is that of a Debye spectrum with the same mean frequency, and can lie far from the usual one, which rests on the sound waves.", "The dispersion's lines are in the reciprocal axes of the conventional cell, and run from Γ up to the wave that doubles the primitive cell. A point with * is interpolated, which is least sure for the lowest branches, and can make a real mode imaginary. At ζ = 0 the longitudinal modes have their shift for that direction. On a superlattice under 10 Å across, a low mode with * can be off by half or more, as one was in our test of HfVGe. Here the interpolation may well make the lowest modes too soft.", "Wavevectors q are in the reciprocal axes of the conventional cell.", "The vibrations are calculated without spin–orbit coupling, which can shift them with such heavy atoms.", "The remaining notes are on the crystal's structure and ground state.", "Without spin–orbit coupling, the gap in r²SCAN of a compound of Pb, Bi or Po can be far wider than the real one, as it is in PbTe and Bi₂Te₃.", "With spin–orbit coupling a gap in r²SCAN is usually too narrow, so it needn't be nearer the real one than the gap without."], "caution": "Some of these results are doubtful; see the notes after them.", "values": {"has_imaginary_modes": false, "highest_frequency_cm-1": 307, "optical_frequencies_at_gamma_cm-1": [31, 37, 48, 58, 61, 61, 73, 75, 83, 88, 89, 107, 123, 126, 128, 131, 175, 176, 178, 220, 228, 253, 263, 272, 282, 287, 303], "highest_longitudinal_frequency_at_gamma_cm-1": 307, "frequencies_at_zone_boundary_cm-1": {"q = (0, 0, 1/2)": [20, 26, 30, 37, 37, 39, 55, 61, 65, 69, 80, 88, 89, 110, 111, 112, 119, 128, 139, 178, 178, 179, 220, 227, 253, 263, 287, 289, 293, 306], "q = (1, 0, 0)": [29, 30, 35, 41, 45, 49, 54, 54, 56, 65, 75, 75, 76, 111, 111, 120, 120, 140, 151, 187, 195, 199, 218, 218, 250, 270, 274, 282, 294, 301], "q = (1, 0, 1/2)": [30, 31, 33, 33, 44, 54, 55, 56, 64, 64, 71, 76, 98, 103, 117, 121, 124, 131, 145, 186, 195, 196, 218, 219, 245, 265, 280, 283, 294, 303], "q = (1/2, 1/2, 1/2)": [42, 42, 51, 52, 57, 58, 67, 69, 69, 75, 88, 93, 98, 111, 112, 124, 128, 147, 156, 167, 183, 217, 225, 236, 244, 246, 276, 276, 286, 290], "q = (1/2, 1/2, 0)": [44, 45, 48, 53, 56, 62, 64, 66, 68, 72, 88, 91, 98, 101, 112, 130, 134, 148, 157, 166, 182, 217, 224, 237, 244, 247, 271, 278, 289, 289]}, "dispersion_cm-1": {"(ζ, 0, 0)": {"ζ = 0": [0, 0, 0, 31, 37, 52, 59, 61, 61, 73, 75, 83, 88, 90, 107, 126, 127, 128, 151, 175, 178, 213, 220, 228, 263, 271, 272, 282, 287, 305], "ζ = 1/2*": [20, 24, 31, 35, 40, 49, 54, 59, 59, 63, 74, 80, 82, 105, 112, 116, 125, 138, 150, 180, 186, 208, 219, 224, 256, 270, 274, 282, 290, 303], "ζ = 1": [29, 30, 35, 41, 45, 49, 54, 54, 56, 65, 75, 75, 76, 111, 111, 120, 120, 140, 151, 187, 195, 199, 218, 218, 250, 270, 274, 282, 294, 301]}, "(0, ζ, 0)": {"ζ = 0": [0, 0, 0, 31, 42, 48, 58, 61, 61, 73, 75, 83, 88, 89, 119, 123, 128, 131, 175, 176, 178, 214, 220, 253, 258, 263, 272, 282, 287, 303], "ζ = 1/2*": [44, 45, 47, 54, 55, 62, 65, 68, 71, 77, 78, 89, 95, 110, 111, 131, 133, 146, 156, 162, 198, 201, 231, 237, 240, 249, 271, 280, 286, 291], "ζ = 1": [29, 30, 35, 41, 45, 49, 54, 54, 56, 65, 75, 75, 76, 111, 111, 120, 120, 140, 151, 187, 195, 199, 218, 218, 250, 270, 274, 282, 294, 301]}, "(0, 0, ζ)": {"ζ = 0": [0, 0, 0, 31, 37, 48, 61, 61, 65, 75, 83, 85, 88, 94, 107, 126, 128, 128, 140, 175, 178, 180, 220, 228, 253, 263, 282, 287, 298, 306], "ζ = 1/4*": [14, 16, 25, 31, 37, 44, 56, 61, 70, 71, 80, 88, 88, 99, 109, 120, 123, 130, 139, 177, 178, 180, 220, 227, 253, 263, 284, 287, 296, 306], "ζ = 1/2": [20, 26, 30, 37, 37, 39, 55, 61, 65, 69, 80, 88, 89, 110, 111, 112, 119, 128, 139, 178, 178, 179, 220, 227, 253, 263, 287, 289, 293, 306]}}, "density_of_states": {"bin_width_cm-1": 20, "percent_of_modes": [1, 5, 16, 13, 9, 7, 8, 4, 4, 5, 3, 7, 5, 5, 9, 1]}, "mean_frequency_cm-1": 141, "mean_frequency_by_element_cm-1": {"Bi": 74, "Cd": 90, "S": 224, "Br": 92}, "debye_temperature_of_the_mean_frequency_K": 270, "widest_gap_cm-1": 0, "zero_point_energy_meV_per_atom": 26.2, "vibrational_free_energy_meV_per_atom": {"50 K": 25, "100 K": 18, "200 K": -8, "298 K": -45, "600 K": -202, "1000 K": -470}, "vibrational_entropy_J_per_K_mol_atoms": {"50 K": 7.7, "100 K": 17.5, "200 K": 31.5, "298 K": 40.8, "600 K": 57.7, "1000 K": 70.4}, "isochoric_heat_capacity_J_per_K_mol_atoms": {"50 K": 10.7, "100 K": 17.6, "200 K": 22.4, "298 K": 23.7, "600 K": 24.6, "1000 K": 24.8}, "isochoric_specific_heat_at_298_K_J_per_g_K": 0.255, "mean_on_site_force_constant_N_per_m": {"Bi": 105, "Cd": 68, "S": 102, "Br": 46}, "rms_displacement_along_one_axis_at_298_K_Å": null, "rms_displacement_along_one_axis_at_0_K_Å": null, "rms_displacement_by_axis_at_298_K_Å": null}, "structure": {"cell": {"a": 13.073, "b": 4.03, "c": 9.656, "beta": 91.58}, "sites": [["Bi", "4i", 0.283, 0, 0.1941], ["Cd", "2a", 0, 0, 0], ["Cd", "2c", 0, 0, 0.5], ["S", "4i", 0.0812, 0, 0.7564], ["S", "4i", 0.3563, 0, 0.9464], ["Br", "4i", 0.3625, 0, 0.57]], "relaxed_in": "r²SCAN", "starting_structure": "a measured one from the Crystallography Open Database"}, "ground_state": {"method": "r²SCAN", "program": "dft", "energy_above_hull_meV_per_atom": 0, "magnetic_order": "none"}, "notes_on_the_results": {"notes": ["No mode is imaginary at the wavevectors that were calculated. Between them the interpolation dips to 21i cm⁻¹ in a few modes, which is probably its own error. Calculated directly at q = (1/6, 1/6, 0), where it gave 18i, the lowest mode is 24 cm⁻¹.", "The zone's boundary is listed only where a wave doubles the cell. The softest mode there has 72% of its kinetic energy on Bi, 17% on Cd and 11% on S, and moves the atoms mostly along b.", "The spectrum has no gap wider than 6 cm⁻¹.", "The displacements are unsettled and may be far off, and the sums at 50 to 200 K are less sure than the rest, since they rest on the longest waves, which the interpolation makes too soft."]}, "run_times": {"this_property": ["r²SCAN single point, 26 runs (10 atoms): from 18 s to 31 s (both of those: 96 k-points) on 4 vCPUs (AMD EPYC), summing to 11 min.", "r²SCAN single point, 80 runs: from 12 s (20 atoms, 48 k-points) to 92 s (60 atoms, 18 k-points) on 16 vCPUs (AMD EPYC), summing to 36 min.", "r²SCAN DFPT permittivity and Born charges with their ground state (10 atoms, 60 k-points, further k-points of its own for the field's response): 37 s on 16 vCPUs (AMD EPYC).", "phonopy, phonon spectrum and thermal properties from given force constants (10 atoms): 4 s on 4 vCPUs (AMD EPYC).", "phonopy, phonon density of states from given force constants (10 atoms): 2 s on 4 vCPUs (AMD EPYC).", "phonopy, phonon dispersion from given force constants (10 atoms): 2 s on 4 vCPUs (AMD EPYC).", "Together these used 10 vCPU-hours."]}}